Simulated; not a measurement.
{"formula": "Mg2CdO3", "space_group": "P-3m1", "property": "point defect", "of": {"defect": "Li on Cd's site"}, "method": {"name": "r²SCAN supercell at one k-point, searched from several starting structures in PBEsol, relaxed in VASP, given its energies by single points in our DFT code, corrected for its size, and set against HSE06's band edges", "program": "VASP 6.6.1 for the supercells' structures, with our DFT code for their energies, our DFT code for the band edges and the permittivity, and pydefect 0.10.1 for the correction", "known_error": "Twenty-four acceptors' levels were 0.26 eV from measured ones on average, and mostly too deep, and localised holes were up to 0.8 eV too deep; formation energies were 0.5 eV off for Schottky and Frenkel pairs, nearly all in halides, and a like calculation of neutral oxygen vacancies was 0.8 eV off. All those tests but the oxygen vacancies' had VASP's energies for the supercells, and not our DFT code's. The cells weren't relaxed again in our DFT code, which would usually change the energies only slightly."}, "notes": ["Charges from +3 to −1 were calculated, in a supercell of 72 atoms whose images lie 9.9 Å apart. There, at one mean-value k-point, away from Γ, VASP relaxed 14 defect structures with PBEsol, and then, with r²SCAN, the best at each charge that the defect held. A relaxation stops, often at its first step in the second functional, once it is predicted to gain under 4 meV more in the first or 8 meV in the second, and that gain is counted. One that runs out of steps may have up to 50 meV left. The size correction (after Kumagai and Oba) uses a static permittivity of 12.3 to 13.3 by axis.", "The remaining notes are on the crystal's structure and ground state.", "The gap in r²SCAN is typically 20 to 30% too narrow, by our tests."], "caution": "Some of these results are doubtful; see the notes after them.", "structure": {"cell": {"a": 3.08, "c": 7.702}, "sites": [["Mg", "2d", "1/3", "2/3", 0.344], ["Cd", "1a", 0, 0, 0], ["O", "1b", 0, 0, 0.5], ["O", "2d", "1/3", "2/3", 0.8055]], "relaxed_in": "r²SCAN", "starting_structure": "a calculated one from the Open Quantum Materials Database"}, "values": {"host_band_gap_eV": 3.65, "stable_charges": [1, 0, -1], "transition_levels": [{"charges": "+1/0", "above_valence_band_eV": null, "below_conduction_band_eV": null}, {"charges": "0/-1", "above_valence_band_eV": 0.69, "below_conduction_band_eV": 2.96, "kind": "hole localised at the defect"}], "formation_energy_with_fermi_level_at_valence_band_top_eV": {"+1": null, "0": 1.28, "-1": 1.97}, "formation_energy_with_fermi_level_in_mid_gap_eV": 0.15, "growth_for_these_energies": {"favours_the_defect": "most", "chemical_potentials_from_elements_at_0_K_eV": {"Li": -2.43, "Cd": -1.41}, "in_equilibrium_with": ["the phases into which the crystal would decompose, in its place", "O₂ gas at 1000 K and 1 bar", "solid CdO from the Materials Project", "solid Li₂CdO₂ from OQMD"]}, "unpaired_electrons": {"+1": null, "0": 1, "-1": 0}}, "ground_state": {"method": "r²SCAN", "program": "our DFT code", "energy_above_hull_meV_per_atom": 53, "magnetic_order": "none"}, "notes_on_the_results": {"notes": ["Aligned by the mean electrostatic potential, HSE06's valence-band top lies 0.80 eV below r²SCAN's, and its conduction-band bottom 0.13 eV above r²SCAN's, whose gap is 2.72 eV with the supercell's settings. Unless it is said below, a deep level stays put while those edges move, so its depth changes by that edge's shift.", "The formation energies and levels are from single points in our DFT code with r²SCAN, at the same k-point, on the structures that VASP relaxed: the perfect cell's and the defect's at charges of +1 and −1, and also as the trapped hole distorts it. The elements' energies are our DFT code's too, as the chemical potentials are. The structures, the spins, the orbitals that decide which states count and the relaxation that follows a capture are VASP's. So are r²SCAN's own gap and band edges above, and the energy by which the perfect crystal traps a carrier, which therefore compares only roughly with the energies here.", "The level (+1/0) isn't settled, since if the localised hole comes out too deep, it comes out too near the valence band. At the level (0/−1) the hole is localised on and around one O (one with 2 Cd, 1 Li and 3 Mg neighbours). Its energy is taken from the orbital that it empties, in the distorted cell with that orbital filled, since r²SCAN would spread it out, and moves with the valence-band top from r²SCAN to HSE06. In our tests holes that spread this far over their neighbours came out 0.2 to 0.3 eV too deep in a cell of the usual size.", "At a charge of −1, it has 6 O at 2.28 to 2.34 Å, where Cd had 6 O at 2.32 Å. At a charge of +1, it has 5 O at 2.04 Å, where Cd had 6 O at 2.32 Å (of which 1 O is now 2.81 Å away), and lies 0.5 Å off the site, and 2 O atoms have moved 0.8 Å towards the defect's site, and two O have formed a bond of 1.57 Å. At a charge of 0 the defect has the localised hole. 26% of its orbital is on one O, with 35% in all on three more O and 13% on one Cd, up to 4.5 Å away. The first O's 3 bonds to Mg, of 2.09 to 2.12 Å, lengthen by between 0.01 and 0.11 Å, its bond to Li, of 2.28 Å, lengthens by 0.15 Å, and its 2 bonds to Cd, of 2.29 Å, change by between −0.06 and +0.04 Å.", "These energies put the crystal 53 meV per atom above its competing phases of other formulas, so it is taken as level with them, which narrows the chemical potentials' range or fixes them.", "The following capture's numbers are only for information, and aren't settled, since the carrier is loosely trapped, and in GaN such a one's emission came out 0.8 eV too low. At a charge of 0 the defect can capture an electron from the conduction-band bottom, which frees 2.96 eV. The atoms then move, by 1.0 amu^½ Å in mass-weighted distance, and give 0.57 eV to phonons, so the emission peaks at 2.38 eV. Of that relaxation, 0.35 eV is the correction for the cell's size, mostly for the ions' polarisation beyond it. The motion and its forces are only those within the cell. By the forces that set off that motion, the phonons' mean energy is 61 meV, and so the Huang–Rhys factor is 9.4. That makes the band 0.44 eV wide at half its height in the cold, and 0.48 eV at 300 K. The two states' parabolas cross 2.5 eV up, which is the classical barrier to capture without light. Any error in HSE06's gap passes into these energies.", "By this method a hole also traps itself in the perfect crystal, by 0.39 eV, so no more than the rest of its depth binds it to the defect.", "O₂ is taken as no richer than at 1000 K and 1 bar, and all else is at 0 K. With the Fermi level less than 1.67 eV below the conduction-band bottom its energy is below zero, so it would form until it had pushed the Fermi level back. No growth is in equilibrium with so unstable a crystal. Its own atoms' chemical potentials are on average 0.05 eV higher than those that are used, and one element's may be many times that, which would shift the formation energies, but not the levels.", "The charge 0 is stable by only 0.17 eV, which is within this method's error, so it may not be stable at all. This Li has no valence electron left to give once the defect's charge is −1, so at +1 the further holes are on the host's atoms. Only the nearest neighbours are listed, so longer bonds may be left out. HSE06 often makes so wide a gap too narrow, by a few tenths of an eV or, in the widest, by over 2 eV, so levels may lie further from one edge or both than is given, and one just inside the true gap may be missed. The edges' error also passes into the formation energies of charged states, and of those with a shallow or localised carrier.", "With two or more holes, this defect may have a lower structure than the search found, since two O atoms can then bond, and not every pair was tried. So the values that this is likeliest to change aren't given, and the others are for the structures that were found."]}, "run_times": {"this_property": ["Our DFT code, r²SCAN single point (6 atoms, 144 k-points): 4 s on 4 vCPUs (Intel Xeon 6975P-C).", "Our DFT code, HSE06 single point with band energies (6 atoms, 144 k-points, bands at 3 k-points): 22 s on 16 vCPUs (Intel Xeon).", "Our DFT code, r²SCAN single point with band energies (6 atoms, 400 k-points, bands at 4 k-points): 8 s on 4 vCPUs (Intel Xeon).", "Our DFT code, r²SCAN DFPT Γ-point phonons, permittivity and Born charges with their ground state (6 atoms, 243 k-points, further k-points of its own for the field's response): 14 s on 16 vCPUs (AMD EPYC).", "pydefect, finite-size charge corrections, 20 runs: 2 to 3 s each on 4 vCPUs, summing to 43 s.", "Our DFT code, r²SCAN single point, 4 runs (72 atoms, 1 k-point): from 7 s to 19 s (charged cell) on 4 vCPUs (Intel Xeon), summing to 56 s.", "Our DFT code, r²SCAN single point with band energies (6 atoms, 400 k-points, bands at 22 k-points): 5 s on 4 vCPUs (Intel Xeon).", "Its runs, timed or not, include those on the perfect crystal, and any on an element, but not those behind its hull of competing phases."]}}